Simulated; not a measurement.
{"formula": "Ag3Sc(PO4)2", "space_group": "C2/m", "property": "dielectric response", "method": {"name": "r²SCAN perturbation theory, at 0 K", "program": "dft"}, "notes": ["The indices and the reflectance, at normal incidence, hold well below the gap and above the vibrations, and the polarisability is by Clausius and Mossotti's relation. A single permittivity is a mean over directions, and the single index and the reflectance follow from the mean electronic permittivity. The principal indices are listed lowest first, and the birefringence is their spread.", "Tensors have x along a and y in the plane of a and b, and a Born tensor is that of the atom at its site's listed position, with a row for each direction of the field. An element's sites are numbered in the structure's order.", "The listed frequencies are harmonic, at Γ and transverse, with each degenerate set given once, and a negative one is imaginary. Stability away from Γ wasn't calculated.", "The remaining notes are on the crystal's structure and ground state.", "r²SCAN puts Cu's and Ag's filled d levels too high, so such a compound's gap is typically 0.8 to 1.5 eV too narrow, and can close."], "structure": {"cell": {"a": 8.801, "b": 5.48, "c": 7.385, "beta": 96.54}, "sites": [["Ag", "2a", 0, 0, 0], ["Ag", "4i", 0.3621, 0, 0.8425], ["Sc", "2c", 0, 0, 0.5], ["P", "4i", 0.3312, 0, 0.2879], ["O", "4i", 0.2209, 0, 0.4317], ["O", "4i", 0.2422, 0, 0.095], ["O", "8j", 0.0632, 0.2728, 0.6958]], "relaxed_in": "r²SCAN", "starting_structure": "a calculated one, made by putting other elements into a structure from the Materials Project or the Crystallography Open Database and relaxing it with the learned potential PET-OMat"}, "values": {"static_permittivity": null, "electronic_permittivity": 3.74, "ionic_permittivity": null, "refractive_index": 1.93, "principal_refractive_indices": [1.892, 1.938, 1.973], "birefringence": 0.082, "reflectance_below_the_gap": 0.101, "electronic_polarisability_Å3_per_formula_unit": 20.2, "static_permittivity_tensor": null, "electronic_permittivity_tensor": [[3.85, 0, -0.11], [0, 3.76, 0], [-0.11, 0, 3.62]], "born_charges_e": [{"site": "Ag1", "mean": 1.24, "tensor": [[1.61, 0, 0.01], [0, 0.85, 0], [0.07, 0, 1.26]]}, {"site": "Ag2", "mean": 1.36, "tensor": [[1.45, 0, -0.42], [0, 1.32, 0], [-0.32, 0, 1.32]]}, {"site": "Sc", "mean": 4.34, "tensor": [[4.43, 0, 0.33], [0, 4.32, 0], [-0.48, 0, 4.28]]}, {"site": "P", "mean": 3.82, "tensor": [[3.97, 0, -0.07], [0, 3.8, 0], [0.06, 0, 3.69]]}, {"site": "O1", "mean": -2.03, "tensor": [[-2.91, 0, 0.91], [0, -1.17, 0], [1.02, 0, -2.0]]}, {"site": "O2", "mean": -1.78, "tensor": [[-1.76, 0, -0.31], [0, -1.3, 0], [-0.42, 0, -2.28]]}, {"site": "O3", "mean": -2.08, "tensor": [[-1.89, -0.68, -0.14], [-0.63, -2.62, -0.52], [-0.07, -0.47, -1.75]]}], "infrared_active_frequencies_cm-1": [-17, 42, 46, 69, 74, 134, 182, 183, 250, 274, 303, 344, 401, 465, 526, 529, 610, 961, 965, 978, 1070], "permittivity_that_each_adds": null, "other_optical_frequencies_cm-1": [-63, 45, 51, 95, 171, 186, 225, 235, 330, 418, 445, 524, 541, 606, 964, 976, 1007, 1104], "highest_polar_longitudinal_frequency_cm-1": 1161}, "ground_state": {"method": "r²SCAN", "program": "dft", "energy_above_hull_meV_per_atom": 17, "magnetic_order": "none"}, "notes_on_the_results": {"notes": ["The static permittivity is too unsure to count as a result. A vibration at Γ is imaginary, at 63i cm⁻¹, so in r²SCAN the crystal would distort, unless zero-point motion or heat holds it. The ions' response holds only at a minimum. Moving the atoms along the vibration at 63i cm⁻¹ would lower the space group to P-1. From the electrons and the real vibrations alone, the static permittivity would be 9.84 along b, and from 9.40 to 16.3 in the plane of a and c, with a mean of 11.8. That leaves out a polar vibration that came out imaginary or at zero, so a real crystal's value may be far higher for a field along that vibration's dipole.", "The lowest optical vibration's kinetic energy is 91% O, and the highest one's 63% O and 37% P.", "By site, the lowest vibration's kinetic energy is 77% O3 and 13% O2.", "The structure's symmetry forbids piezoelectricity."], "on_the_method": {"known_error": "In our tests against measurements, in r²SCAN, electronic permittivities under 5, in transition metals' compounds, were typically 10% off (4 crystals)."}}, "run_times": {"this_property": ["r²SCAN DFPT Γ-point phonons, permittivity and Born charges with their ground state (14 atoms, 84 k-points, further k-points of its own for the field's response): 50 s on 16 vCPUs (AMD EPYC)."]}}